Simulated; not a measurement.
{"material": "amorphous SiO₂/largely crystalline HfO₂ with an oxide layer of B, at 10.9×10¹⁴ cations/cm²", "family": "thinner and thicker dipole layers between amorphous silica and largely crystalline hafnia", "design": {"dopant": "B", "codopant": null, "share": 50, "cations": 12}, "added_cations_1e14_per_cm2": {"B": 10.88}, "method": "Learned potentials made this structure. NEP89 quenched the two films, and PET-MAD relaxed them, and then, with every mass set to 25 u, melted the middle of the stack at 5000 K, held it at 3200 K for 4.5 ps, cooled it to 1400 K in 9 ps and then to 100 K, and relaxed it. r²SCAN at 500 eV (PAW, Γ point, dipole correction) then relaxed it for up to 12 steps, towards 0.12 eV/Å. Atoms tagged 0 stayed where the potentials put them, and those tagged 2 moved as one body. The undoped stacks' and crystalline oxides' values were calculated beforehand in the DFT code, with the same PAW files. A threshold shift is the vacuum step of a blank, which is the same stack with a layer of HfO₂, less this stack's. The blank's layer has as many cations as this one. What HSE06 adds to the blank is taken from a blank with eight. No cell was tested for whether bonds still join the silica to the hafnia.", "check_against_measurements": "At this dose the method failed its check. With La, Al and Y, mean shifts from the blank were 0.37 V off, where predicting no shift gives 0.29, though the three came out in the measured order. From the stack with no layer, which wasn't the check's zero, they were 0.20 V off. The measured values were interpolated or scaled from other doses, and the other elements and quantities are unchecked at this one. No measured shift was compared for B.", "limits": "There is no silicon channel, gate metal or fixed charge, and the layer was put at the interface by hand. The potentials have no explicit long-range electrostatics. PET-MAD's energies favour large dipoles more than r²SCAN's do, so it probably exaggerates differences between layers. The slab's free faces can set its gap. The melt's height is fixed by an assumed volume for each oxide, which the added thickness mostly repeats.", "note": "This is one small glass. Its step scatters from glass to glass by 0.6 to 1.2 V, depending on the layer, so only the mean of many is a prediction. A state's shares are as the DFT code divides it among the atoms, and another division would give other shares.", "zero_of_the_shifts": "The blank only adds HfO₂ to HfO₂, which should shift nothing, yet its vacuum step lies 0.41 ± 0.05 V from that of the stack with no layer, for an unknown cause. So the zero of these shifts is unsure by about that much, and those from the blank were mostly more negative than the measured ones. This layer's mean shift is negative from the blank and positive from the stack with no layer, so the calculation doesn't show which way it moves a threshold.", "threshold_shift_of_all_cells_V": {"mean": -0.184, "standard_error": 0.105, "cells": 127, "mean_from_the_stack_with_no_layer": 0.22}, "r2SCAN": {"vacuum_step_hafnia_less_silica_eV": -1.621, "slab_gap_eV": 4.018, "highest_filled_state_shares": {"Si": 0.07, "O": 0.93, "Hf": 0.0, "B": 0.0}, "lowest_empty_state_shares": {"Si": 0.0, "O": 0.39, "Hf": 0.6, "B": 0.0}, "threshold_shift_V": 0.097, "largest_force_left_eV_per_angstrom": 0.107, "dopants": {"B": {"effective_coordination_number": 2.98, "oxygen_bond_angstrom": 1.372, "share_of_its_oxygens_on_Si": 0.21, "share_of_its_oxygens_on_Hf": 0.5}}, "Si_O_Si_bridges": 44, "oxygens_on_one_Si": 7, "O_O_bonds": 0}, "structure_from_the_learned_potentials": {"cell_angstrom": [10.5, 10.5, 30.0], "elements": "Si O O O O O O O O O Si Si O Si O O O O O Si O O Si Si Si O O Si O O O O O Si Si Si Si O O O Si O Si O O Si O Si O O O O O O O Si Si O O Si O Si Si O O Si O O O O O Si Hf Hf O Hf Hf O O O Hf O Hf O O O O O O O O O O O Hf Hf O O O O O O O O O O O Hf O O O Hf O Hf Hf O Hf O O Hf O Hf Hf O O Hf O O Hf O O Hf Hf O Hf O O O Hf O Hf O O Hf O O O B O O O B B B B O O O O O B O B O B O B O B O B O B O", "tags": "010010000000111110100001100110100011110101010110101010110010011000011110111212122212222222211122112221121221121212111212122211122111212111121221111111111111111111111111111111", "positions_angstrom": [[1.001, 0.464, 6.379], [1.102, 9.232, 9.935], [0.733, 9.462, 5.752], [10.414, 1.648, 6.037], [2.001, 0.063, 11.942], [9.079, 9.995, 8.716], [3.467, 5.588, 7.591], [7.79, 6.24, 5.391], [2.524, 7.428, 5.766], [0.857, 7.606, 7.704], [3.625, 1.691, 6.842], [9.263, 5.832, 5.974], [8.352, 3.664, 12.642], [2.45, 9.4, 10.874], [5.886, 3.15, 12.164], [6.678, 5.622, 12.076], [8.606, 6.94, 10.942], [1.061, 4.887, 7.94], [10.464, 1.975, 12.786], [0.24, 6.236, 8.334], [2.949, 3.075, 7.329], [9.174, 3.035, 8.07], [0.988, 7.881, 6.101], [7.263, 6.09, 10.621], [1.833, 4.082, 11.158], [4.939, 6.402, 5.443], [7.831, 2.153, 6.013], [9.966, 3.524, 12.62], [2.646, 7.977, 11.601], [4.55, 7.909, 7.523], [6.922, 0.746, 12.187], [6.599, 3.22, 8.07], [0.977, 0.293, 7.985], [2.572, 4.368, 8.203], [6.847, 4.226, 12.88], [0.129, 10.366, 9.271], [1.764, 6.864, 12.391], [7.479, 9.27, 10.639], [10.41, 6.859, 5.381], [9.227, 9.746, 12.74], [3.802, 6.824, 6.558], [7.67, 2.322, 10.266], [9.294, 2.764, 6.447], [7.813, 4.827, 9.754], [5.089, 1.95, 6.175], [7.984, 10.065, 11.944], [2.666, 4.156, 9.771], [7.906, 3.385, 9.048], [0.172, 4.06, 11.232], [3.947, 0.714, 8.076], [9.116, 3.5, 15.398], [9.305, 6.053, 7.598], [0.15, 1.081, 10.362], [6.349, 5.993, 7.553], [2.299, 5.388, 11.968], [6.392, 1.958, 11.22], [7.565, 9.588, 9.047], [6.233, 4.165, 5.616], [0.168, 7.053, 12.122], [6.339, 5.727, 5.946], [6.504, 0.295, 8.821], [4.853, 0.38, 9.35], [1.058, 1.369, 11.72], [2.498, 0.951, 5.931], [7.126, 8.416, 8.028], [6.422, 2.822, 6.484], [9.533, 4.225, 5.721], [0.186, 6.416, 9.903], [6.076, 6.931, 9.846], [5.048, 1.568, 10.42], [3.9, 9.757, 10.125], [5.906, 7.376, 8.258], [1.954, 2.745, 20.385], [7.152, 0.294, 19.132], [2.034, 9.547, 18.929], [8.883, 7.042, 24.19], [5.282, 8.343, 20.478], [1.879, 8.296, 22.606], [10.46, 7.017, 20.402], [1.882, 0.322, 22.801], [3.632, 9.708, 23.09], [5.382, 8.296, 22.608], [5.42, 2.871, 20.452], [0.135, 5.892, 24.614], [3.632, 3.085, 24.561], [8.882, 5.57, 22.804], [0.132, 8.332, 24.563], [5.38, 3.046, 22.604], [7.128, 3.084, 24.56], [7.131, 8.334, 24.565], [3.633, 0.645, 24.614], [7.867, 7.612, 16.262], [3.686, 1.695, 20.174], [7.058, 9.483, 20.855], [3.632, 4.457, 23.09], [0.132, 9.707, 23.092], [2.133, 4.311, 19.116], [7.13, 4.232, 20.902], [0.133, 3.084, 24.559], [7.131, 0.645, 24.619], [1.882, 3.047, 22.605], [0.827, 8.47, 17.152], [0.042, 1.465, 20.441], [3.633, 5.894, 24.617], [3.666, 6.947, 20.959], [8.881, 8.296, 22.608], [5.384, 0.321, 22.8], [8.789, 8.172, 20.484], [6.466, 2.89, 16.446], [5.381, 5.571, 22.801], [2.199, 3.363, 16.373], [7.132, 9.707, 23.094], [8.851, 4.63, 19.12], [1.884, 7.042, 24.188], [3.658, 0.494, 18.287], [7.545, 9.639, 17.512], [6.981, 5.743, 19.226], [8.881, 0.32, 22.805], [5.279, 6.93, 18.95], [5.383, 1.792, 24.188], [7.179, 6.935, 20.816], [8.882, 1.792, 24.19], [5.382, 7.042, 24.19], [7.13, 5.895, 24.614], [3.585, 9.414, 21.017], [0.401, 5.43, 19.147], [7.123, 1.694, 20.743], [0.133, 0.645, 24.615], [1.883, 1.794, 24.188], [0.165, 4.05, 20.861], [8.403, 2.043, 18.564], [1.974, 8.19, 20.489], [7.131, 4.458, 23.089], [0.298, 9.59, 20.992], [0.133, 4.458, 23.089], [5.232, 9.866, 19.043], [3.679, 4.134, 21.009], [1.952, 1.929, 18.304], [8.702, 3.537, 17.294], [1.885, 5.572, 22.798], [8.792, 2.955, 20.458], [3.628, 8.335, 24.56], [8.881, 3.046, 22.606], [3.723, 5.616, 19.518], [9.138, 10.147, 19.592], [5.385, 4.4, 19.059], [1.904, 6.516, 16.26], [7.828, 8.333, 17.427], [0.215, 3.476, 17.72], [10.386, 6.313, 17.437], [6.399, 4.278, 14.442], [9.962, 6.804, 11.001], [1.482, 2.928, 17.459], [5.762, 3.708, 15.503], [1.861, 9.274, 17.55], [7.609, 5.361, 17.074], [8.93, 5.878, 15.101], [2.787, 4.992, 14.725], [8.08, 7.607, 18.618], [2.172, 2.574, 11.649], [3.121, 4.057, 15.653], [10.415, 4.579, 13.781], [0.862, 7.122, 16.93], [5.814, 1.855, 18.543], [8.148, 6.279, 16.165], [2.075, 6.758, 19.02], [10.207, 0.145, 20.28], [1.963, 7.077, 13.972], [2.187, 6.195, 14.971], [4.559, 1.368, 16.692], [5.58, 2.054, 17.184], [2.773, 9.911, 16.816], [9.489, 4.66, 14.797], [4.467, 3.865, 15.846]]}, "structure_after_r2SCAN": {"cell_angstrom": [10.5, 10.5, 30.0], "elements": "Si O O O O O O O O O Si Si O Si O O O O O Si O O Si Si Si O O Si O O O O O Si Si Si Si O O O Si O Si O O Si O Si O O O O O O O Si Si O O Si O Si Si O O Si O O O O O Si Hf Hf O Hf Hf O O O Hf O Hf O O O O O O O O O O O Hf Hf O O O O O O O O O O O Hf O O O Hf O Hf Hf O Hf O O Hf O Hf Hf O O Hf O O Hf O O Hf Hf O Hf O O O Hf O Hf O O Hf O O O B O O O B B B B O O O O O B O B O B O B O B O B O B O", "tags": "010010000000111110100001100110100011110101010110101010110010011000011110111212122212222222211122112221121221121212111212122211122111212111121221111111111111111111111111111111", "positions_angstrom": [[1.001, 0.464, 6.379], [1.128, 9.224, 9.924], [0.733, 9.462, 5.752], [10.414, 1.648, 6.037], [2.023, 0.024, 11.952], [9.079, 9.995, 8.716], [3.467, 5.588, 7.591], [7.79, 6.24, 5.391], [2.524, 7.428, 5.766], [0.857, 7.606, 7.704], [3.625, 1.691, 6.842], [9.263, 5.832, 5.974], [8.519, 3.712, 12.659], [2.475, 9.38, 10.866], [6.033, 3.123, 12.315], [6.751, 5.601, 12.075], [8.663, 6.929, 10.984], [1.061, 4.887, 7.94], [10.573, 1.997, 12.807], [0.24, 6.236, 8.334], [2.949, 3.075, 7.329], [9.174, 3.035, 8.07], [0.988, 7.881, 6.101], [7.315, 6.094, 10.619], [1.936, 4.05, 11.149], [4.939, 6.402, 5.443], [7.831, 2.153, 6.013], [10.114, 3.552, 12.616], [2.696, 7.947, 11.572], [4.55, 7.909, 7.523], [7.016, 0.728, 12.2], [6.599, 3.22, 8.07], [0.977, 0.293, 7.985], [2.572, 4.368, 8.203], [7.019, 4.249, 12.924], [0.14, 10.357, 9.278], [1.861, 6.817, 12.398], [7.47, 9.253, 10.634], [10.41, 6.859, 5.381], [9.385, 9.762, 12.561], [3.802, 6.824, 6.558], [7.684, 2.341, 10.284], [9.294, 2.764, 6.447], [7.851, 4.837, 9.738], [5.089, 1.95, 6.175], [8.063, 10.057, 11.896], [2.744, 4.163, 9.76], [7.906, 3.385, 9.048], [0.281, 4.048, 11.198], [3.947, 0.714, 8.076], [9.8, 3.717, 15.647], [9.305, 6.053, 7.598], [0.188, 1.077, 10.364], [6.349, 5.993, 7.553], [2.41, 5.34, 11.986], [6.445, 1.958, 11.281], [7.565, 9.588, 9.047], [6.233, 4.165, 5.616], [0.26, 7.008, 12.143], [6.339, 5.727, 5.946], [6.504, 0.295, 8.821], [4.867, 0.41, 9.364], [1.112, 1.346, 11.715], [2.498, 0.951, 5.931], [7.126, 8.416, 8.028], [6.422, 2.822, 6.484], [9.533, 4.225, 5.721], [0.212, 6.427, 9.901], [6.115, 6.925, 9.85], [5.098, 1.577, 10.469], [3.921, 9.776, 10.132], [5.906, 7.376, 8.258], [2.848, 3.08, 20.642], [8.043, 0.616, 19.359], [2.916, 9.866, 19.199], [9.797, 7.348, 24.444], [6.194, 8.658, 20.727], [2.794, 8.603, 22.86], [11.382, 7.347, 20.641], [2.797, 0.628, 23.055], [4.546, 10.015, 23.344], [6.296, 8.603, 22.862], [6.322, 3.18, 20.707], [1.05, 6.199, 24.868], [4.546, 3.392, 24.815], [9.797, 5.876, 23.058], [1.046, 8.638, 24.817], [6.295, 3.352, 22.859], [8.042, 3.391, 24.814], [8.046, 8.641, 24.82], [4.548, 0.952, 24.868], [8.802, 7.911, 16.508], [4.574, 2.018, 20.441], [7.967, 9.803, 21.099], [4.547, 4.764, 23.344], [1.046, 10.013, 23.346], [3.035, 4.628, 19.348], [8.043, 4.546, 21.165], [1.047, 3.39, 24.813], [8.046, 0.951, 24.873], [2.797, 3.353, 22.859], [1.701, 8.757, 17.457], [0.94, 1.788, 20.702], [4.547, 6.201, 24.871], [4.574, 7.261, 21.198], [9.796, 8.603, 22.862], [6.298, 0.627, 23.054], [9.708, 8.508, 20.734], [7.128, 3.303, 16.672], [6.295, 5.878, 23.055], [2.911, 3.646, 16.576], [8.046, 10.014, 23.348], [9.757, 4.962, 19.388], [2.798, 7.348, 24.442], [4.527, 0.798, 18.572], [8.462, 9.936, 17.77], [7.898, 6.065, 19.49], [9.796, 0.627, 23.059], [6.2, 7.246, 19.217], [6.297, 2.099, 24.442], [8.114, 7.258, 21.072], [9.796, 2.099, 24.444], [6.296, 7.349, 24.444], [8.045, 6.202, 24.868], [4.494, 9.729, 21.266], [1.307, 5.765, 19.381], [8.017, 2.01, 20.991], [1.047, 0.951, 24.869], [2.798, 2.1, 24.442], [1.081, 4.376, 21.11], [9.242, 2.381, 18.814], [2.879, 8.499, 20.738], [8.045, 4.764, 23.344], [1.194, 9.912, 21.245], [1.048, 4.764, 23.343], [6.132, 10.174, 19.286], [4.575, 4.454, 21.255], [2.832, 2.231, 18.562], [9.587, 3.857, 17.56], [2.799, 5.878, 23.052], [9.691, 3.28, 20.715], [4.542, 8.642, 24.814], [9.796, 3.353, 22.86], [4.634, 5.931, 19.758], [10.035, 10.488, 19.845], [6.307, 4.711, 19.336], [2.714, 6.963, 16.247], [8.764, 8.632, 17.676], [1.06, 3.742, 18.03], [11.329, 6.557, 17.614], [6.782, 4.402, 14.523], [10.023, 6.796, 11.025], [2.314, 3.198, 17.721], [6.342, 4.056, 15.759], [2.749, 9.562, 17.817], [8.477, 5.681, 17.347], [9.637, 6.086, 15.27], [3.388, 5.2, 14.85], [9.028, 7.915, 18.868], [2.256, 2.527, 11.603], [3.798, 4.412, 15.892], [10.667, 4.631, 13.701], [1.732, 7.44, 17.077], [6.661, 2.156, 18.77], [8.991, 6.562, 16.392], [2.99, 7.079, 19.254], [11.105, 0.473, 20.536], [2.151, 7.038, 13.968], [2.733, 6.395, 15.001], [5.29, 1.767, 16.962], [6.339, 2.431, 17.435], [3.675, 10.181, 17.085], [10.028, 4.821, 14.891], [5.128, 4.418, 16.265]]}, "run_times": ["melt and quench of 2 cells with the learned potential PET-MAD, 64 runs (174 atoms): 2,327 to 4,877 s each on 4 vCPUs (AMD EPYC, Intel Xeon).", "r²SCAN relaxation, 128 runs (174 atoms): 106 to 581 s each on 16 vCPUs (AMD EPYC, Intel Xeon).", "HSE06 single point, 4 runs (174 atoms): 406 to 969 s each on 16 vCPUs (AMD EPYC, Intel Xeon)."]}